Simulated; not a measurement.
{"formula": "Ni4Zn5Ga", "space_group": "C2/m", "property": "relaxed structure and formation energy", "method": {"name": "r²SCAN", "program": "dft", "known_error": "On alloys and other crystals with few anions or none in our tests, it missed measured formation enthalpies by 0.05 eV per atom and volumes by 1.5% on average. Its competing phases and elements may have used any of our builds. Put on one zero, their energies agreed within 0.13 meV per atom in nine of ten, but about one magnetic run in fifty ended in another state."}, "notes": ["A learned potential took the relaxation's first steps, and DFT finished it. No distortion of lower symmetry was looked for, except any that an order of spins or orbitals brings, so the crystal may be unstable against one.", "The hull is built from a list of measured and predicted phases of these elements, in the same method. Most of those were relaxed by a learned potential and then loosely by DFT, which in a few left the potential's cell as it was.", "In our tests the cohesive energies of 22 transition metals missed by 0.4 eV per atom on average, and a compound carries its elements' errors in proportion.", "The states at the Fermi level are averaged over about 0.1 eV.", "A label such as Ni1 counts that element's sites, in the structure's order.", "The formation energy is relative to ferromagnetic fcc Ni, hcp Zn and α-Ga.", "Our list of phases has no other structure of this formula, so none was compared."], "values": {"formation_energy_eV_per_atom": -0.212, "energy_above_hull_meV_per_atom": 59, "cohesive_energy_eV_per_atom": 3.09, "band_gap_eV": 0.0, "states_at_fermi_level_per_eV_per_atom": 0.41, "unenhanced_sommerfeld_coefficient_mJ_per_K2_per_mol_of_atoms": 0.96, "density_g_per_cm3": 8.05, "volume_Å3_per_atom": 13.02, "magnetic_order": "none", "dimensions_of_bonding": 3, "is_polar": false, "nearest_neighbours_Å": {"Ni–Ga": 2.39, "Ni–Zn": 2.43}, "neighbours": {"Ni1": "7 Zn at 2.43 to 2.53 Å, 1 Ga at 2.46 Å and 4 Ni (2 at 2.65 and 2 at 2.67 Å) [cuboctahedron]", "Ni2": "2 Ga at 2.39 Å, 6 Zn at 2.43 to 2.52 Å and 3 Ni (2 at 2.67 and 1 at 2.79 Å)", "Zn1": "6 Ni (4 at 2.46 and 2 at 2.48 Å), 4 Zn at 2.74 Å and 2 Ga at 2.90 Å", "Zn2": "5 Ni at 2.45 to 2.53 Å, 3 Zn (1 at 2.54 and 2 at 2.66 Å) and 2 Ga at 2.83 Å", "Zn3": "5 Ni (2 at 2.43, 1 at 2.50 and 2 at 2.53 Å) and 5 Zn (1 at 2.54, 2 at 2.66 and 2 at 2.74 Å)", "Ga": "6 Ni (4 at 2.39 and 2 at 2.46 Å) and 6 Zn (4 at 2.83 and 2 at 2.90 Å)"}, "shortest_distances_of_other_pairs_Å": {"Ga–Ga": 3.87}, "lowest_mixture_of_other_formulas": [{"formula": "Ni6Zn5Ga", "space_group": "P2/m", "share_of_atoms": 0.532, "formation_energy_eV_per_atom": -0.286, "structure_is_from": "Alexandria"}, {"formula": "Ni16Zn53", "space_group": "Cmce", "share_of_atoms": 0.338, "formation_energy_eV_per_atom": -0.201, "structure_is_from": "the Materials Project"}, {"formula": "Ni3ZnGa3", "space_group": "Ia-3d", "share_of_atoms": 0.13, "formation_energy_eV_per_atom": -0.393, "structure_is_from": "the Materials Project"}], "energy_above_that_mixture_meV_per_atom": 59}, "structure": {"cell": {"a": 12.948, "b": 3.87, "c": 5.792, "beta": 116.14}, "sites": [["Ni", "4i", 0.1724, 0, 0.9169], ["Ni", "4i", 0.4854, 0, 0.2463], ["Zn", "2a", 0, 0, 0], ["Zn", "4i", 0.3234, 0, 0.3604], ["Zn", "4i", 0.3339, 0, 0.8082], ["Ga", "2c", 0, 0, 0.5]], "relaxed_in": "r²SCAN", "before_relaxation": {"source": "a calculated one from the Alexandria database", "space_group": "C2/m", "cell": {"a": 13.063, "b": 3.886, "c": 6.015, "beta": 117.03}, "sites": [["Ni", "4i", 0.1736, 0, 0.9182], ["Ni", "4i", 0.4831, 0, 0.2461], ["Zn", "2a", 0, 0, 0], ["Zn", "4i", 0.3228, 0, 0.3649], ["Zn", "4i", 0.3347, 0, 0.8054], ["Ga", "2c", 0, 0, 0.5]]}}, "notes_on_the_results": {"notes": ["No lower state came from starting with parallel spins."]}, "run_times": {"relaxation_and_ground_state": ["The learned potential PET-OMat, first guess at the structure, which DFT may not use (10 atoms): 8 s on 4 vCPUs (Intel Xeon).", "r²SCAN single point, 2 runs (10 atoms): 11 s (243 k-points, light settings) and 13 s (64 k-points, spin-polarised) on 4 vCPUs (AMD EPYC).", "r²SCAN single point, 3 runs (10 atoms): from 9 s (243 k-points, spin-polarised, light settings) to 12 s (648 k-points) on 16 vCPUs (AMD EPYC), summing to 31 s.", "r²SCAN relaxation, 2 runs (10 atoms): 15 s (320 k-points, 6 steps) and 18 s (648 k-points, 4 steps) on 16 vCPUs (AMD EPYC).", "r²SCAN single point with band energies (10 atoms, 360 k-points, bands at 414 k-points): 19 s on 16 vCPUs (AMD EPYC).", "Together these used 24 vCPU-minutes."]}}